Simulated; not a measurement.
{"step": "Si• + H₂O → Si–OH + H", "site": "a dangling bond on Si, backed by two Si and one O", "place": "0.6 Å into the Si from interface 2, the lower (001) face of Si under HfO₂", "stack": "HfO₂ on Si(001)", "series": ["a molecule that passivates one dangling bond and frees an H atom (at H122, a dangling bond on Si, backed by two Si and one O) in a stack of HfO₂ on Si(001), by the molecule", "the step X• + H₂O → X–OH + H (X is the site's own atom), at the dangling bonds in a stack of HfO₂ on Si(001)"], "model": "The clean cell has 237 atoms and is 10.9 × 10.9 Å in the plane. It repeats 17 Å of Si and 14 Å of amorphous HfO₂, with no vacuum. The cell is a periodic stack of 17 Å of Si(001), at its own r²SCAN lattice in the plane, and 14 Å of amorphous HfO₂, of about 10.0 g/cm³. The channel's two faces have 24 Si–O and 4 Si–H bonds, and 2 Si–Si between their own atoms. The film has just enough oxygen to close every shell. The learned potentials NEP89 and PET-MAD melted the film and cooled it over about 160 ps, with restraints that kept the faces' chosen bonds, the layers and a small dipole, and kept it from crystallising. It was chosen from several such quenches for a clean gap and a weak field in the channel, in r²SCAN. r²SCAN made and undid 24 defects in it, to let it settle, and relaxed its atoms and its period. A real interface has many local structures, and this is only one model.", "method": "Plane-wave PAW DFT in our DFT code, with waves that fade out about a cutoff of 510 eV and end at 561, the one k-point (¼, ¼, ¼) and 0.01 eV of Gaussian smearing. A model of springs sketched routes for this step, with its possible partners and the sides from which they meet. PET-MAD and another learned potential followed those, and proposed 8 routes. The meta-GGA r²SCAN took a single point at each one's top, and relaxed the ends of each, with all atoms free in a fixed lattice. It ran a climbing-image nudged elastic band of five inner images on 2 of them, and the one with about the lowest top is given, with a preference for the named bonds and for low ends. The screened hybrid HSE06 then relaxed that route's ends and band again. The values in the double range-separated hybrid HISS and the long-range corrected hybrid LC-ωPBE are single points on HSE06's structures. The values in r²SCAN+rVV10 and the GGA RPBE are single points on r²SCAN's structures. The periodic images of each stage's fitted dipole are removed by this study's own model of layered dielectrics. Every functional's start, top and end were solved with a search for lower electronic states. This is one step at one site of one model, and another mechanism can be lower. The energies have no vibrations, tunnelling or temperature.", "known_errors": "Against 10 measured activation energies of H₂'s reaction with dangling bonds and of the H's loss, with zero-point terms, HSE06 was 0.35 eV off on average (16% of their size). That missed our marks, but beat predicting no change between like cases. The others' mean misses were: HISS 0.36 eV (17%), r²SCAN 0.39 eV (18%). At the Si and Ge of a channel, its barriers counted from H₂ in the gas were on average 0.33 eV too low (21%), and its energies to free an H atom 0.48 eV too high (18%). Some of the measured barriers count from H₂ dissolved in the oxide, which could move that first error by 0.1 eV (6%) either way. Those are all in Si, SiGe, SiC or SiO₂, and no other material's, passivant's or step's energy was checked. In 162 cases drawn at random, a wider search from another seed found a top over 0.1 eV lower in r²SCAN for 11, by up to 1.05 eV (65% of its barrier). In 124 cases, VASP's r²SCAN barrier on the same structures differed by 0.01 eV on average (0.9%). A site alone was relaxed once from the clean stack's structure, with no search for lower forms. ", "notes": ["In HSE06 and r²SCAN the H that is given off ends bonded to Si15, and not as a free atom.", "In HSE06 the program warned that an end may lie above its minimum, which would make the barrier from it too low.", "In HSE06 the path passes a well of at least 1.10 eV, so it is more than one step, and only one of its tops was climbed.", "In HSE06 the path dips at least 1.10 eV under its start on that side of the top, so the barrier from that dip is higher.", "In r²SCAN the start reacted as it relaxed, so it was relaxed again with Si4–O238 held apart, at about a learned potential's distance. It is no minimum, and energies that count from it depend on that distance.", "In r²SCAN the path passes a well of at least 1.17 eV, so it is more than one step, and only one of its tops was climbed.", "In r²SCAN the path dips at least 1.17 eV under its start on that side of the top, so the barrier from that dip is higher.", "The two paths differ in whether O197–Hf215 changes, so some of the functionals' spread may come from that."], "conventions": "The reaction energy is the end's less the start's. Each is this route's own local minimum, with the reactants or the products side by side, and their lowest form can lie well under it. Atoms keep their numbers in the clean stack, but for added ones and the site's own H, which follow those, and z runs across the layers. Each near atom is given in one periodic image, so a bond may cross the cell's edge. An IAO charge is an atom's charge in our DFT code's intrinsic atomic orbitals.", "bonds_in_HSE06": {"broken": ["Hf179–O238", "O197–Hf215", "O238–H240"], "formed": ["Si4–O238", "Si15–H240"]}, "barrier_eV": {"HSE06": 0.89, "HISS": 1.1, "LC-ωPBE": 1.15, "r²SCAN": 0.72, "r²SCAN+rVV10": 0.72, "RPBE": 0.56}, "reverse_barrier_eV": {"HSE06": 1.34, "HISS": 1.51, "LC-ωPBE": 1.55, "r²SCAN": 1.33, "r²SCAN+rVV10": 1.3, "RPBE": 1.13}, "reaction_energy_eV": {"HSE06": -0.46, "HISS": -0.4, "LC-ωPBE": -0.39, "r²SCAN": -0.61, "r²SCAN+rVV10": -0.58, "RPBE": -0.57}, "eV over the neutral dangling bond alone and H₂O in the gas": {"start": {"HSE06": -0.17, "HISS": -0.29, "LC-ωPBE": -0.26, "r²SCAN": -0.31, "r²SCAN+rVV10": -0.54, "RPBE": 0.45}, "top": {"HSE06": 0.71, "HISS": 0.81, "LC-ωPBE": 0.89, "r²SCAN": 0.41, "r²SCAN+rVV10": 0.18, "RPBE": 1.01}, "end": {"HSE06": -0.63, "HISS": -0.69, "LC-ωPBE": -0.65, "r²SCAN": -0.92, "r²SCAN+rVV10": -1.12, "RPBE": -0.12}}, "agreement_of_the_functionals": {"spread_of_the_barrier": "0.59 eV, or 66% of HSE06's barrier", "all_give_the_reaction_energy_one_sign": true}, "paths": {"HSE06": {"distance_along_it_angstrom": [0.0, 1.76, 3.94, 5.61, 7.95, 9.24, 10.84], "uncorrected_energy_eV": [0.0, -1.1, -0.39, -1.01, 0.89, -0.33, -0.46], "lengths_angstrom": {"Si4–O238": [2.87, 1.69, 1.77, 1.68, 1.74, 1.66, 1.65], "Si15–H240": [4.47, 4.52, 4.4, 3.6, 2.16, 1.58, 1.57], "Hf179–O238": [2.23, 3.07, 3.14, 3.14, 3.63, 2.84, 2.96], "O197–Hf215": [2.68, 3.22, 3.28, 3.31, 3.39, 3.34, 3.27], "O238–H240": [1.01, 1.75, 1.05, 0.96, 1.28, 2.72, 2.64]}}, "r²SCAN": {"distance_along_it_angstrom": [0.0, 1.25, 2.71, 4.39, 5.76, 6.48, 7.92], "uncorrected_energy_eV": [0.0, -1.17, -0.13, 0.72, -0.4, -0.53, -0.63], "lengths_angstrom": {"Si4–O238": [2.45, 1.69, 1.84, 1.75, 1.67, 1.67, 1.65], "Si15–H240": [4.49, 4.49, 3.74, 2.13, 1.57, 1.58, 1.57], "Hf179–O238": [2.37, 3.01, 3.44, 3.64, 2.75, 2.75, 2.9], "O238–H240": [1.04, 1.81, 0.99, 1.27, 2.76, 2.7, 2.63]}}}, "hydrogen's_vibrations_in_r²SCAN": {"moving_atoms_with_all_others_held": ["H240"], "harmonic_modes_per_cm": {"start": [1033, 1393, 2253], "top": ["1333i", 629, 976], "end": [410, 637, 1700]}, "zero_point_energy_to_add_eV": {"barrier": {"H": -0.191, "D": -0.135}, "reverse_barrier": {"H": -0.071, "D": -0.05}, "reaction_energy": {"H": -0.12, "D": -0.085}}}, "rates": {"about": "Estimates as (kT/h) exp(−barrier/kT), with any zero-point term above, and with no entropy or tunnelling. They are for atoms that already lie as at that end, so the supply of a reactant isn't in them. A barrier under 0.15 eV has none, nor has a path with no top between its ends, or an end that is held or that lies over a dip. The isotope ratio is from the harmonic partition functions of the modes above. An error of 0.1 eV is a factor of 18 at 125 °C, and of 6 at 400 °C.", "reverse at 125 °C": {"log10_per_second": {"HSE06": -3.1, "HISS": -5.3, "LC-ωPBE": -5.8, "r²SCAN": -3.0, "r²SCAN+rVV10": -2.6, "RPBE": -0.5}, "spread_in_decades": 5.3, "rate_over_that_with_D_for_every_moving_H": 2.1}, "reverse at 400 °C": {"log10_per_second": {"HSE06": 3.6, "HISS": 2.4, "LC-ωPBE": 2.1, "r²SCAN": 3.7, "r²SCAN+rVV10": 3.9, "RPBE": 5.2}, "spread_in_decades": 3.1, "rate_over_that_with_D_for_every_moving_H": 1.7}}, "electrons_in_HSE06": {"gap of Si, eV": 1.13, "start": {"iao_charges": {"O238": -0.71, "H239": 0.38, "H240": 0.37, "Si4": 0.52}, "hirshfeld_spins": {"Si4": 0.49}, "localised orbitals over the valence edge of Si": [{"eV": 0.46, "spin": "up", "filling": 1.0, "largest_shares": {"Si4": 0.4, "Si11": 0.07, "Si12": 0.07}}]}, "top": {"iao_charges": {"O238": -0.69, "H239": 0.4, "H240": 0.18, "Si4": 0.98}, "hirshfeld_spins": {"H240": 0.16, "O238": 0.1, "Si15": 0.1, "Si24": 0.1}, "localised orbitals over the valence edge of Si": [{"eV": 0.89, "spin": "up", "filling": 1.0, "largest_shares": {"H240": 0.2, "Si24": 0.11, "Si7": 0.07, "Si15": 0.07}}]}, "end": {"iao_charges": {"O238": -0.83, "H239": 0.38, "H240": -0.08, "Si4": 1.05}, "hirshfeld_spins": {"Si24": 0.19, "Si7": 0.16, "H240": 0.12, "Si15": 0.12}, "localised orbitals over the valence edge of Si": [{"eV": 0.24, "spin": "up", "filling": 1.0, "largest_shares": {"Si24": 0.17, "H240": 0.12, "Si7": 0.12, "Si15": 0.09}}]}}, "ends_in_HSE06": {"start": [{"atom": "O238", "bonds_angstrom": {"H239": 0.98, "H240": 1.014, "Hf179": 2.23}, "bond_angles_degrees": [104.5, 106.8, 121.1]}, {"atom": "H239", "bonds_angstrom": {"O238": 0.98}}, {"atom": "H240", "bonds_angstrom": {"O238": 1.014}}, {"atom": "Si4", "bonds_angstrom": {"O117": 1.642, "Si11": 2.303, "Si12": 2.309}, "bond_angles_degrees": [103.2, 106.1, 121.0]}], "end": [{"atom": "O238", "bonds_angstrom": {"H239": 0.981, "Si4": 1.646}, "bond_angles_degrees": [113.9]}, {"atom": "H239", "bonds_angstrom": {"O238": 0.981}}, {"atom": "H240", "bonds_angstrom": {"Si15": 1.568}}, {"atom": "Si4", "bonds_angstrom": {"O117": 1.635, "O238": 1.646, "Si11": 2.33, "Si12": 2.337}, "bond_angles_degrees": [101.3, 104.1, 110.8, 111.8, 112.6, 115.3]}]}, "near_atoms_in_HSE06_angstrom": {"start": {"H240": [-0.44, 0.92, -2.18], "O238": [-0.98, 0.07, -2.08], "H239": [-0.38, -0.62, -1.73], "Si15": [1.98, -0.39, 1.33], "Si4": [-2.27, 1.08, 0.28], "Si7": [1.09, -2.21, 0.14], "O125": [0.86, -1.77, -1.43], "Si12": [-0.72, 2.4, 1.38], "Si23": [0.59, 0.95, 2.69], "O116": [1.88, 2.45, -0.43], "Si8": [2.97, 1.22, -0.1], "O181": [0.23, 2.09, -2.79], "Si10": [-0.72, -3.09, 1.38], "O126": [3.17, 0.74, -1.64], "O197": [-0.69, -1.78, -3.91], "O117": [-3.31, 2.17, -0.36], "Si11": [-3.57, -0.44, 1.44], "Hf147": [1.5, -1.88, -3.36], "Hf153": [2.19, 1.8, -3.07], "O204": [1.65, 0.03, -4.04], "O134": [-3.13, -1.48, -3.03], "O202": [-2.64, 1.71, -3.33], "Hf179": [-1.99, -0.2, -4.06], "Hf143": [-1.92, -3.23, -3.03], "Hf211": [-1.25, 3.22, -3.59], "Si18": [-2.15, 3.75, 2.66], "Si1": [-4.52, 3.27, -0.16], "Si19": [-4.95, 0.96, 2.69], "Hf215": [-0.05, -3.67, -5.7]}, "top, those over 0.1 Å from the start": {"H240": [0.0, 0.0, 0.0], "O238": [-1.09, 0.23, -0.62], "H239": [-1.32, -0.53, -1.19], "Si15": [1.76, -0.36, 1.2], "Si7": [1.11, -2.33, 0.14], "O125": [1.05, -1.94, -1.43], "O116": [1.78, 2.42, -0.62], "Si8": [2.88, 1.19, -0.18], "O181": [0.09, 1.82, -2.97], "O197": [-0.66, -1.35, -3.47], "O117": [-3.27, 2.08, -0.38], "Hf153": [2.06, 1.82, -3.05], "O204": [1.79, 0.06, -4.1], "O134": [-3.11, -1.3, -3.01], "O202": [-2.66, 1.77, -3.23], "Hf179": [-2.01, -0.01, -4.13], "Hf143": [-1.81, -3.07, -3.08], "Hf211": [-1.19, 3.26, -3.42], "Hf215": [0.07, -3.68, -5.83]}, "end, those over 0.1 Å from the start": {"H240": [0.55, -0.25, 0.36], "O238": [-1.5, 0.34, -1.2], "H239": [-0.79, 0.88, -1.61], "Si15": [1.85, -0.36, 1.22], "Si4": [-2.22, 1.05, 0.1], "Si7": [1.23, -2.42, 0.15], "O125": [1.16, -2.0, -1.4], "O116": [1.87, 2.43, -0.57], "O181": [0.04, 1.92, -2.78], "O197": [-0.71, -1.45, -3.5], "Si11": [-3.49, -0.45, 1.35], "Hf153": [2.02, 1.83, -3.0], "O134": [-3.21, -1.39, -3.05], "O202": [-2.74, 1.75, -3.32], "Hf179": [-2.08, -0.1, -4.06], "Hf143": [-1.9, -3.11, -3.03]}}, "other_routes_in_r²SCAN": ["Its top lies 0.34 eV under the given one's, and in it O181–H239 also breaks, O238–H239 also forms and Si4–O238 doesn't change as named."], "run_times": ["r²SCAN relaxation in our DFT code (237 atoms): 120 s on 16 vCPUs (AMD EPYC).", "r²SCAN single point with a search for lower states in our DFT code, 5 runs (236 to 239 atoms): 243 to 474 s each on 16 vCPUs (AMD EPYC, Intel Xeon).", "sketches of the reaction's routes from a model of springs: 3 s on 2 vCPUs (AMD EPYC).", "searches for saddles and their ends with a learned potential, and not DFT (239 atoms): 135 s on one shared H100.", "r²SCAN single point in our DFT code, 8 runs (239 atoms): 98 to 164 s each on 16 vCPUs (AMD EPYC).", "r²SCAN relaxation of a reaction's end in our DFT code, 19 runs (236 to 239 atoms): 212 to 1,287 s each on 16 vCPUs (AMD EPYC, Intel Xeon, Intel Xeon 6975P-C).", "search of the reaction's routes with the learned potential PET-MAD (239 atoms): 958 s on 16 vCPUs (AMD EPYC).", "r²SCAN elastic band in our DFT code, 2 runs (239 atoms): 5,195 to 5,456 s each on 32 vCPUs (AMD EPYC, AMD EPYC 9755).", "r²SCAN relaxation of a reaction's end in our DFT code (239 atoms): 19 s on one H100.", "HSE06 relaxation in our DFT code (237 atoms): 712 s on 16 vCPUs (AMD EPYC).", "HSE06 single point with a search for lower states in our DFT code, 4 runs (237 to 239 atoms): 1,052 to 2,198 s each on 32 vCPUs (AMD EPYC, Intel Xeon).", "HSE06 relaxation of a reaction's end in our DFT code, 2 runs (239 atoms): 1,432 to 1,917 s each on 32 vCPUs (AMD EPYC 9755).", "HSE06 elastic band in our DFT code (239 atoms): 35,112 s on 60 vCPUs (Intel Xeon).", "HSE06 relaxation of a reaction's end in our DFT code (236 atoms): 31 s on one H200.", "HSE06 single point with a search for lower states in our DFT code (236 atoms): 48 s on one H200.", "HISS single point with a search for lower states in our DFT code, 4 runs (237 to 239 atoms): 1,365 to 2,956 s each on 32 vCPUs (AMD EPYC, Intel Xeon).", "HISS single point with a search for lower states in our DFT code (236 atoms): 65 s on one H200.", "RPBE single point with a search for lower states in our DFT code, 5 runs (236 to 239 atoms): 220 to 827 s each on 16 vCPUs (AMD EPYC, Intel Xeon).", "r²SCAN+rVV10 single point with a search for lower states in our DFT code, 5 runs (236 to 239 atoms): 256 to 938 s each on 16 vCPUs (AMD EPYC, Intel Xeon).", "LC-ωPBE single point with a search for lower states in our DFT code, 3 runs (239 atoms): 3,425 to 6,968 s each on 32 vCPUs (AMD EPYC, Intel Xeon).", "LC-ωPBE single point with a search for lower states in our DFT code, 2 runs (236 to 237 atoms): 134 to 148 s each on one H200.", "r²SCAN displacements of hydrogen in our DFT code, 3 runs (239 atoms): 428 to 975 s each on 16 vCPUs (AMD EPYC, Intel Xeon)."]}